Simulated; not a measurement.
{"formula": "BaLa2In2Se7", "space_group": "Pbam", "property": "a U for most anions' p and metals' d shells, and the gap", "method": {"name": "ACBN0, starting from the crystal as relaxed in r²SCAN+rVV10", "program": "Octopus 16.4; Quantum ESPRESSO 7.5", "run_in": "PBEsol+U by ACBN0", "as_run": ["Octopus calculated a U, less its J, for each shell below, from its own orbitals and occupations by ACBN0, self-consistently in PBEsol, without spin or spin–orbit coupling and with no atom moved."], "by_quantity": ["band gap: PBEsol with ACBN0's U's"], "in_general": "ACBN0 gives most anions' p shells and most metals' filled or filling d shells a U, from their Hartree–Fock energy, self-consistently in PBEsol without spin–orbit coupling. Its orbitals aren't orthogonalised, which can change gaps by 1 eV. A magnet starts from its ground state's order, and its orbitals' states aren't searched. On 67 crystals, four magnetic, our tests missed measured gaps by 0.5 eV on average, and by up to 2.4. Octopus calculates the U's and the bands, and Quantum ESPRESSO checks the gap with the same U's. Our own scripts read the gaps from them."}, "notes": ["Octopus calculated a U, less its J, for each shell below, from its own orbitals and occupations by ACBN0, self-consistently in PBEsol, without spin or spin–orbit coupling and with no atom moved.", "The band edges were sought on the k-mesh, and at the ground state's own edges and nearest valleys."], "structure": {"cell": {"a": 12.138, "b": 12.955, "c": 4.207}, "sites": [["Ba", "2a", 0, 0, 0], ["La", "4g", 0.1184, 0.3566, 0], ["In", "4h", 0.2132, 0.6207, 0.5], ["Se", "2d", 0, 0.5, 0.5], ["Se", "4g", 0.1409, 0.717, 0], ["Se", "4h", 0.08, 0.1939, 0.5], ["Se", "4h", 0.2109, 0.9344, 0.5]], "relaxed_in": "r²SCAN+rVV10", "starting_structure": "a calculated one from the Open Quantum Materials Database"}, "values": {"band_gap_by_ACBN0_in_eV": 1.42, "mean_U_of_the_most_electronegative_anion's_p_shell_by_ACBN0_in_eV": 4.4}, "notes_on_the_results": {"notes": ["Hubbard U: In 4d 15.99, Se1 4p 4.44, Se2 4p 4.75, Se3 4p 4.02 and Se4 4p 4.26 eV. No other shell gets one. A state counts towards a U by its share on that shell, so the U is smaller, often by half, where the shell's band mixes with another.", "Band gap: those U's give 1.42 eV (Quantum ESPRESSO, which checks it, gives 1.43 eV). It is direct. In plain PBEsol, on the same structure, the gap is 0.70 eV."]}, "run_times": {"this_calculation": ["Octopus, PBEsol ACBN0 self-consistent DFT+U ground state with a second run without U (24 atoms, 16 k-points, 26×72×76 real-space grid): 4.0 h on 32 vCPUs (Intel Xeon)."]}}